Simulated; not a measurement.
{"material": "amorphous SiO₂/largely crystalline HfO₂ with an oxide layer of 50% Nb and 50% Ta", "family": "dipole layers between amorphous silica and largely crystalline hafnia", "design": {"dopant": "Nb", "codopant": "Ta", "share": 50}, "added_cations_1e14_per_cm2": {"Nb": 3.63, "Ta": 3.63}, "method": "Learned potentials made this structure. NEP89 quenched the two films, and PET-MAD relaxed them, and then, with every mass set to 25 u, melted the middle of the stack at 5000 K, held it at 3200 K for 4.5 ps, cooled it to 1400 K in 9 ps and then to 100 K, and relaxed it. r²SCAN at 500 eV (PAW, Γ point, dipole correction) then relaxed it for up to 12 steps, towards 0.12 eV/Å. Atoms tagged 0 stayed where the potentials put them, and those tagged 2 moved as one body. The undoped stacks' and crystalline oxides' values were calculated beforehand in the DFT code, with the same PAW files. A threshold shift is the vacuum step of a blank, which is the same stack with a layer of HfO₂, less this stack's.", "check_against_measurements": "This method missed its check: for six elements, differences between mean shifts were 0.32 V off, where 0.25 was allowed and predicting no change gives 0.44. That supports a large change's direction, and not its size. The other quantities are unchecked. No measured shift was compared for Nb.", "limits": "There is no silicon channel, gate metal or fixed charge, and the layer was put at the interface by hand. The potentials have no explicit long-range electrostatics. PET-MAD's energies favour large dipoles more than r²SCAN's do, so it probably exaggerates differences between layers. The slab's free faces can set its gap. The melt's height is fixed by an assumed volume for each oxide, which the added thickness mostly repeats.", "note": "This is one small glass. Its step scatters from glass to glass by 0.6 to 1.2 V, depending on the layer, so only the mean of many is a prediction. A state's shares are as the DFT code divides it among the atoms, and another division would give other shares.", "zero_of_the_shifts": "The blank only adds HfO₂ to HfO₂, which should shift nothing, yet its vacuum step lies 0.26 ± 0.05 V from that of the stack with no layer, for an unknown cause. So the zero of these shifts is unsure by about that much, and those from the blank were mostly more negative than the measured ones. This layer's mean shift is negative from the blank and positive from the stack with no layer, so the calculation doesn't show which way it moves a threshold.", "threshold_shift_of_all_cells_V": {"mean": -0.201, "standard_error": 0.067, "cells": 128, "mean_from_the_stack_with_no_layer": 0.063}, "r2SCAN": {"vacuum_step_hafnia_less_silica_eV": -1.214, "slab_gap_eV": 3.731, "highest_filled_state_shares": {"O": 0.95, "Si": 0.0, "Hf": 0.02, "Ta": 0.01, "Nb": 0.02}, "lowest_empty_state_shares": {"O": 0.33, "Si": 0.01, "Hf": 0.07, "Ta": 0.02, "Nb": 0.58}, "threshold_shift_V": -0.608, "largest_force_left_eV_per_angstrom": 0.095, "dopants": {"Nb": {"effective_coordination_number": 4.87, "oxygen_bond_angstrom": 1.93, "share_of_its_oxygens_on_Si": 0.25, "share_of_its_oxygens_on_Hf": 0.5}, "Ta": {"effective_coordination_number": 4.73, "oxygen_bond_angstrom": 1.915, "share_of_its_oxygens_on_Si": 0.33, "share_of_its_oxygens_on_Hf": 0.39}}, "Si_O_Si_bridges": 42, "oxygens_on_one_Si": 12, "O_O_bonds": 0}, "structure_from_the_learned_potentials": {"cell_angstrom": [10.5, 10.5, 30.0], "elements": "O O Si O O O O O O Si Si Si Si O O Si O Si O O O Si Si O O Si O O Si O O O O Si O Si Si O O Si O O O O O O O O Si O O O Si O O O O Si Si Si Si O Si Si O O O O O Si O O Hf O O Hf O Hf Hf O O O Hf Hf O O Hf O Hf O Hf O O O Hf O Hf O O O O O Hf O O O O O O O O O O O O O O O O Hf O O Hf Hf O O O Hf O O Hf Hf O O O Hf O O Hf Hf O Hf Hf Hf O Ta O O O O O O O O O O Ta Nb Ta Nb O O Nb Ta O O O O O Nb O O", "tags": "1100100101001000111011101110101010011110011010010110010101100001001110102121212121212111222222121111122122221112111121111112112222112222122121221111111111111111111111111111", "positions_angstrom": [[9.698, 10.324, 14.564], [4.627, 8.398, 10.028], [0.344, 5.976, 6.282], [9.718, 9.804, 5.471], [4.127, 3.174, 10.57], [4.152, 6.838, 7.969], [7.251, 0.693, 5.355], [8.23, 4.133, 11.434], [0.529, 8.757, 7.589], [7.233, 10.366, 11.424], [0.458, 9.596, 8.961], [3.5, 6.407, 6.542], [5.4, 6.416, 13.885], [6.832, 5.11, 6.832], [0.654, 3.058, 8.014], [5.507, 4.121, 6.701], [7.063, 10.326, 9.819], [9.144, 8.13, 11.062], [8.056, 5.578, 9.194], [6.113, 8.684, 7.975], [1.504, 2.581, 10.283], [5.458, 3.659, 9.803], [7.544, 5.441, 10.694], [4.323, 5.068, 6.085], [10.45, 7.76, 11.928], [2.257, 9.966, 11.374], [2.015, 9.897, 16.519], [5.189, 3.599, 8.209], [0.369, 2.112, 9.28], [5.562, 2.706, 5.829], [6.734, 2.661, 9.933], [8.28, 10.356, 7.558], [7.732, 1.364, 11.868], [6.818, 10.139, 8.241], [4.544, 0.043, 5.439], [6.275, 2.126, 15.824], [2.838, 2.406, 11.151], [5.836, 9.779, 12.002], [4.914, 1.732, 15.102], [5.759, 1.071, 5.992], [3.595, 9.379, 7.589], [4.585, 5.02, 13.911], [2.242, 3.705, 15.063], [9.48, 6.137, 7.212], [7.648, 1.782, 14.966], [8.721, 3.647, 7.562], [3.735, 7.748, 5.58], [1.73, 9.352, 9.96], [0.486, 8.895, 5.955], [9.42, 2.209, 10.009], [8.043, 6.91, 11.206], [1.92, 6.02, 6.76], [4.563, 8.34, 8.393], [2.397, 3.022, 12.572], [1.916, 9.595, 5.51], [5.951, 5.072, 10.517], [0.292, 7.362, 5.386], [4.778, 8.569, 11.65], [1.747, 2.638, 13.985], [8.717, 0.44, 6.087], [3.476, 9.358, 5.961], [0.119, 4.393, 5.803], [10.071, 3.192, 6.798], [8.073, 2.6, 10.837], [9.642, 1.796, 6.085], [0.574, 0.648, 8.585], [3.277, 8.953, 12.127], [3.135, 0.819, 11.171], [0.1, 2.572, 14.079], [8.234, 5.179, 7.699], [9.646, 8.859, 9.689], [5.866, 0.78, 7.588], [6.61, 5.916, 23.118], [3.289, 3.231, 20.431], [4.861, 7.029, 22.827], [6.675, 7.084, 19.487], [6.608, 4.543, 24.59], [4.939, 4.425, 20.485], [1.362, 3.252, 24.218], [6.59, 8.441, 20.964], [3.112, 4.543, 24.589], [6.642, 0.426, 20.94], [8.361, 8.502, 24.214], [2.882, 1.681, 19.225], [1.363, 9.758, 22.632], [8.281, 0.666, 19.128], [8.396, 4.289, 20.557], [10.077, 5.655, 20.927], [3.109, 5.916, 23.116], [3.11, 9.793, 24.59], [10.111, 0.669, 23.114], [10.11, 4.546, 24.591], [3.111, 2.102, 24.645], [6.611, 7.352, 24.643], [1.336, 9.555, 20.49], [1.362, 4.507, 22.635], [10.045, 7.064, 19.163], [10.149, 8.379, 20.723], [3.279, 7.682, 17.394], [3.181, 8.452, 20.492], [5.436, 8.662, 18.733], [8.359, 4.507, 22.636], [8.361, 3.252, 24.218], [10.1, 0.415, 20.925], [10.111, 2.104, 24.642], [3.11, 7.352, 24.641], [4.861, 1.781, 22.828], [10.111, 7.355, 24.642], [7.228, 8.436, 16.147], [8.656, 5.232, 16.337], [1.823, 6.399, 15.726], [8.359, 9.757, 22.63], [3.282, 1.761, 17.288], [10.025, 3.099, 20.669], [8.301, 3.188, 18.645], [4.888, 0.942, 19.295], [8.36, 7.032, 22.827], [1.272, 2.964, 18.938], [6.695, 5.636, 21.013], [10.11, 1.737, 19.119], [3.039, 0.409, 20.947], [6.699, 3.025, 20.795], [5.279, 8.163, 16.744], [6.61, 0.666, 23.118], [5.819, 3.732, 18.691], [1.242, 0.446, 19.03], [10.11, 9.795, 24.584], [1.362, 8.502, 24.214], [4.86, 9.754, 22.633], [1.362, 1.784, 22.827], [8.368, 9.622, 20.543], [1.322, 4.332, 20.473], [4.862, 4.505, 22.632], [6.611, 2.102, 24.644], [6.611, 9.793, 24.589], [4.861, 8.5, 24.217], [1.245, 8.25, 18.763], [8.36, 1.783, 22.827], [3.11, 0.666, 23.119], [2.959, 6.892, 19.254], [1.36, 7.032, 22.826], [4.926, 9.696, 20.492], [10.11, 5.918, 23.119], [4.862, 3.251, 24.216], [6.501, 1.498, 17.304], [8.278, 7.008, 15.603], [1.38, 8.512, 14.567], [8.327, 8.249, 19.029], [10.101, 7.539, 16.967], [2.989, 5.631, 20.995], [9.34, 7.647, 14.272], [6.454, 6.322, 17.403], [0.955, 10.241, 12.296], [5.246, 7.261, 12.491], [4.824, 6.136, 19.407], [1.268, 5.741, 19.014], [3.394, 0.661, 15.839], [1.472, 8.078, 16.585], [7.244, 4.584, 17.468], [9.481, 1.523, 15.206], [6.964, 6.35, 14.347], [4.657, 9.793, 15.939], [6.652, 1.791, 19.231], [0.052, 8.96, 13.46], [6.429, 3.739, 16.008], [9.948, 1.62, 16.946], [2.252, 1.154, 14.398], [4.57, 7.084, 15.148], [3.834, 4.92, 17.077], [3.302, 5.24, 15.464], [8.314, 5.696, 19.034], [8.442, 9.366, 11.914]]}, "structure_after_r2SCAN": {"cell_angstrom": [10.5, 10.5, 30.0], "elements": "O O Si O O O O O O Si Si Si Si O O Si O Si O O O Si Si O O Si O O Si O O O O Si O Si Si O O Si O O O O O O O O Si O O O Si O O O O Si Si Si Si O Si Si O O O O O Si O O Hf O O Hf O Hf Hf O O O Hf Hf O O Hf O Hf O Hf O O O Hf O Hf O O O O O Hf O O O O O O O O O O O O O O O O Hf O O Hf Hf O O O Hf O O Hf Hf O O O Hf O O Hf Hf O Hf Hf Hf O Ta O O O O O O O O O O Ta Nb Ta Nb O O Nb Ta O O O O O Nb O O", "tags": "1100100101001000111011101110101010011110011010010110010101100001001110102121212121212111222222121111122122221112111121111112112222112222122121221111111111111111111111111111", "positions_angstrom": [[9.707, 10.581, 14.61], [4.62, 8.43, 10.027], [0.344, 5.976, 6.282], [9.718, 9.804, 5.471], [4.145, 3.21, 10.574], [4.152, 6.838, 7.969], [7.251, 0.693, 5.355], [8.255, 4.162, 11.428], [0.529, 8.757, 7.589], [7.212, 10.425, 11.414], [0.458, 9.596, 8.961], [3.5, 6.407, 6.542], [5.401, 6.66, 13.969], [6.832, 5.11, 6.832], [0.654, 3.058, 8.014], [5.507, 4.121, 6.701], [7.074, 10.346, 9.81], [9.157, 8.182, 11.129], [8.07, 5.594, 9.191], [6.113, 8.684, 7.975], [1.523, 2.587, 10.268], [5.474, 3.689, 9.801], [7.569, 5.473, 10.695], [4.323, 5.068, 6.085], [10.435, 7.886, 12.062], [2.247, 10.032, 11.378], [2.028, 10.176, 16.609], [5.189, 3.599, 8.209], [0.381, 2.112, 9.28], [5.562, 2.706, 5.829], [6.76, 2.703, 9.911], [8.28, 10.356, 7.558], [7.724, 1.414, 11.862], [6.818, 10.139, 8.241], [4.544, 0.043, 5.439], [6.3, 2.452, 15.931], [2.849, 2.454, 11.155], [5.789, 9.901, 11.975], [4.927, 2.047, 15.23], [5.759, 1.071, 5.992], [3.595, 9.379, 7.589], [4.601, 5.262, 13.994], [2.227, 3.967, 15.019], [9.48, 6.137, 7.212], [7.654, 2.065, 15.058], [8.721, 3.647, 7.562], [3.735, 7.748, 5.58], [1.731, 9.388, 9.974], [0.486, 8.895, 5.955], [9.435, 2.22, 10.015], [8.089, 6.928, 11.221], [1.92, 6.02, 6.76], [4.563, 8.34, 8.393], [2.393, 3.121, 12.549], [1.916, 9.595, 5.51], [5.975, 5.102, 10.512], [0.292, 7.362, 5.386], [4.762, 8.662, 11.642], [1.741, 2.846, 13.989], [8.717, 0.44, 6.087], [3.476, 9.358, 5.961], [0.119, 4.393, 5.803], [10.071, 3.192, 6.798], [8.09, 2.635, 10.827], [9.642, 1.796, 6.085], [0.574, 0.648, 8.585], [3.255, 9.004, 12.127], [3.156, 0.869, 11.193], [0.094, 2.794, 14.101], [8.234, 5.179, 7.699], [9.67, 8.867, 9.732], [5.866, 0.78, 7.588], [6.588, 6.334, 23.228], [3.28, 3.648, 20.506], [4.84, 7.447, 22.938], [6.649, 7.479, 19.593], [6.587, 4.961, 24.701], [4.936, 4.812, 20.595], [1.341, 3.67, 24.329], [6.557, 8.848, 21.062], [3.09, 4.961, 24.699], [6.625, 0.837, 21.042], [8.34, 8.92, 24.324], [2.862, 2.079, 19.312], [1.342, 10.175, 22.742], [8.276, 1.056, 19.248], [8.384, 4.689, 20.679], [10.056, 6.069, 21.039], [3.088, 6.334, 23.226], [3.089, 10.211, 24.7], [10.09, 1.087, 23.224], [10.089, 4.963, 24.701], [3.09, 2.52, 24.755], [6.59, 7.77, 24.753], [1.317, 9.969, 20.599], [1.341, 4.925, 22.745], [10.031, 7.459, 19.291], [10.13, 8.796, 20.838], [3.267, 7.969, 17.505], [3.166, 8.872, 20.629], [5.376, 9.019, 18.827], [8.338, 4.925, 22.746], [8.34, 3.67, 24.328], [10.089, 0.83, 21.031], [10.09, 2.522, 24.753], [3.089, 7.77, 24.751], [4.84, 2.199, 22.938], [10.09, 7.773, 24.752], [7.194, 8.771, 16.243], [8.666, 5.566, 16.477], [1.816, 6.673, 15.881], [8.338, 10.175, 22.74], [3.23, 2.069, 17.372], [10.01, 3.508, 20.766], [8.29, 3.574, 18.756], [4.869, 1.329, 19.409], [8.339, 7.45, 22.937], [1.257, 3.359, 19.044], [6.673, 6.05, 21.124], [10.101, 2.133, 19.211], [3.01, 0.833, 21.047], [6.687, 3.426, 20.914], [5.236, 8.449, 16.825], [6.589, 1.084, 23.228], [5.805, 4.082, 18.803], [1.227, 0.837, 19.12], [10.089, 10.213, 24.694], [1.341, 8.92, 24.325], [4.839, 10.172, 22.744], [1.341, 2.202, 22.938], [8.355, 10.021, 20.656], [1.312, 4.727, 20.58], [4.84, 4.923, 22.743], [6.59, 2.52, 24.754], [6.59, 10.211, 24.7], [4.84, 8.918, 24.327], [1.244, 8.624, 18.896], [8.339, 2.201, 22.937], [3.089, 1.084, 23.229], [2.944, 7.303, 19.405], [1.339, 7.45, 22.936], [4.902, 10.087, 20.591], [10.089, 6.335, 23.229], [4.84, 3.669, 24.326], [6.501, 1.848, 17.427], [8.233, 7.322, 15.733], [1.378, 8.754, 14.655], [8.305, 8.636, 19.157], [10.088, 7.889, 17.111], [2.973, 6.044, 21.115], [9.312, 7.929, 14.406], [6.458, 6.673, 17.496], [0.958, 10.372, 12.298], [5.286, 7.405, 12.521], [4.802, 6.488, 19.482], [1.267, 6.131, 19.137], [3.399, 0.97, 15.926], [1.461, 8.368, 16.684], [7.241, 4.924, 17.583], [9.487, 1.78, 15.27], [6.952, 6.624, 14.472], [4.646, 10.088, 16.027], [6.635, 2.167, 19.349], [0.048, 9.172, 13.539], [6.477, 4.062, 16.107], [9.94, 1.938, 17.015], [2.257, 1.381, 14.465], [4.549, 7.374, 15.194], [3.892, 5.127, 17.051], [3.273, 5.497, 15.491], [8.287, 6.076, 19.149], [8.4, 9.419, 11.928]]}, "run_times": ["melt and quench of 2 cells with the learned potential PET-MAD, 64 runs (172 atoms): 2,566 to 5,999 s each on 4 vCPUs (AMD EPYC, Intel Xeon).", "r²SCAN relaxation, 128 runs (172 atoms): 135 to 1,030 s each on 16 vCPUs (AMD EPYC, Intel Xeon).", "HSE06 single point, 4 runs (172 atoms): 442 to 1,088 s each on 16 vCPUs (AMD EPYC, Intel Xeon)."]}